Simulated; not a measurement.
{"formula": "AlSb", "space_group": "F-43m", "property": "the optical frequencies, with the atoms that move in each", "method": {"name": "lattice dynamics at Γ, starting from the crystal as relaxed in LDA", "program": "our DFT code", "run_in": "LDA", "as_run": ["Our DFT code calculated the vibrations at Γ by perturbation theory in LDA, for the relaxed crystal."], "in_general": "The harmonic frequencies at the zone centre of the primitive cell are calculated in the ground state's own method and magnetic order, for a metal or an insulator. They leave out the longitudinal shift, anharmonicity and the rest of the zone, so they can't show that a crystal is stable. Against 15 or more crystals' measurements, r²SCAN's and HSE06's highest frequency was typically 2 or 3% off, more if soft. Our DFT code gives the force constants, or VASP the forces on displaced atoms, from which our own scripts take them. The scripts impose the crystal's symmetry and the acoustic sum rule, and find the modes."}, "notes": ["Our DFT code calculated the vibrations at Γ by perturbation theory in LDA, for the relaxed crystal."], "values": {"lowest_optical_vibration_at_Γ_in_cm⁻¹": 316, "highest_vibration_at_Γ_without_the_longitudinal_shift_in_cm⁻¹": 316}, "structure": {"cell": {"a": 6.108}, "sites": [["Al", "4a", 0, 0, 0], ["Sb", "4c", 0.25, 0.25, 0.25]], "relaxed_in": "LDA", "starting_structure": "a measured one from the Crystallography Open Database"}, "notes_on_the_results": {"notes": ["Optical vibrations at Γ in cm⁻¹: 316 (×3). Its kinetic energy is 82% Al and 18% Sb. In a polar crystal these are the transverse frequencies.", "Each element's frequency in cm⁻¹, if one of its atoms moved in every primitive cell, all in step, with the other atoms held, as a root mean square over sites and directions: Al 286 and Sb 134. The root mean square of all the frequencies at Γ, with the three acoustic ones as zero, is 223 cm⁻¹."]}, "run_times": {"this_calculation": ["Our DFT code, LDA DFPT Γ-point phonons with their ground state (2 atoms, 7×7×7 k-mesh): 3 s on 4 vCPUs (Intel Xeon)."]}}